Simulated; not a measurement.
{"formula": "C7H16N2O4", "space_group": "P2_1", "property": "orbital make-up of the electronic states", "method": {"name": "r²SCAN+rVV10, with Löwdin's projections of the states", "program": "our DFT code", "known_error": "In our tests on 61 crystals, our DFT code and VASP agreed within 0.05 eV on a centre and 1 point on a share nine times in ten, but another choice of orbitals often changes a share by 10 to 60% of itself, and typically moves a centre by 0.1 eV, or by 0.3 for an early metal's d and 0.7 for a metal's p."}, "notes": ["Our DFT code projects the states on free atoms' orbitals, made orthogonal by Löwdin's method, and our own script averages over energy, so counts and shares are approximate.", "A shell's centre is the mean energy of the middle 80% of its filled states, over all its element's atoms, and its marks are the means around their 10% and 90% points. Its count includes its share of the bonds, so a formally empty shell has one too.", "What a shell has below the lowest energy that is counted, as in the 2s bands of N, O and F, is left out, so its count can be short.", "Energies are from the valence-band top, and states are counted down to −12 eV. A shell may have gaps between its marks, so its centre is a mean and needn't be a level. Weight in a distant band can pull a mark far out, and the centre too.", "The shares of the highest filled and the lowest empty state are means over any states that are degenerate with them. Those within 0.3 eV can differ, since a flatter band nearby can outweigh that state.", "The rest of the states lies in shells that aren't named, such as most elements' outer s, or in no orbital, as between the atoms.", "The remaining notes are on the crystal's structure and ground state.", "In a crystal of molecules, the gap in r²SCAN+rVV10 was typically 35 to 45% narrower than by G₀W₀ in our tests."], "caution": "The crystal's structure or ground state is in some doubt; see the notes after the results.", "structure": {"cell": {"a": 7.747, "b": 7.098, "c": 8.747, "beta": 110.85}, "sites": [["C", "2a", 0.0099, 0, 0.2274], ["C", "2a", 0.1418, 0.7336, 0.4121], ["C", "2a", 0.1334, 0.0909, 0.1433], ["C", "2a", 0.1642, 0.5229, 0.4233], ["C", "2a", 0.1947, 0.5324, 0.8774], ["C", "2a", 0.3377, 0.0771, 0.2434], ["C", "2a", 0.4875, 0.083, 0.7222], ["H", "2a", -0.0036, 0.7075, 0.1689], ["H", "2a", 0.0367, 0.0723, 0.3441], ["H", "2a", 0.0483, 0.4619, 0.4499], ["H", "2a", 0.0946, 0.2393, 0.1249], ["H", "2a", 0.1642, 0.4616, 0.3091], ["H", "2a", 0.1485, 0.8928, -0.0178], ["H", "2a", 0.2915, 0.4891, 0.5239], ["H", "2a", 0.2944, 0.9292, 0.7834], ["H", "2a", 0.3984, 0.176, 0.6283], ["H", "2a", 0.3336, 0.1474, 0.8664], ["H", "2a", 0.3684, 0.1475, 0.3612], ["H", "2a", 0.3815, 0.9309, 0.2675], ["H", "2a", 0.419, 0.1436, 0.1788], ["H", "2a", 0.3844, 0.6532, 0.2069], ["H", "2a", 0.5141, -0.0434, 0.6646], ["H", "2a", 0.4901, 0.9729, 0.9414], ["O", "2a", 0.0898, 0.0158, 0.9828], ["O", "2a", 0.2006, 0.8346, 0.5351], ["O", "2a", 0.242, 0.6979, 0.9245], ["O", "2a", 0.3032, 0.3935, 0.9106], ["N", "2a", 0.0511, 0.8024, 0.2613], ["N", "2a", 0.3926, 0.0297, 0.8352]], "relaxed_in": "r²SCAN+rVV10", "starting_structure": "a measured one from the Crystallography Open Database"}, "values": {"filled_shells": {"C 2p": {"electrons_per_atom": 2.6, "centre_eV": -4.89, "lower_mark_eV": -7.8, "upper_mark_eV": -2.3}, "H 1s": {"electrons_per_atom": 0.6, "centre_eV": -5.18, "lower_mark_eV": -8.8, "upper_mark_eV": -2.9}, "O 2p": {"electrons_per_atom": 4.7, "centre_eV": -2.81, "lower_mark_eV": -7.0, "upper_mark_eV": -0.4}, "N 2p": {"electrons_per_atom": 3.7, "centre_eV": -6.06, "lower_mark_eV": -9.0, "upper_mark_eV": -0.8}}, "shares_within_0.3_eV_of_the_valence_band_top_percent": {"O 2p": 59, "N 2p": 23, "C 2p": 14, "H 1s": 2, "the rest": 3}, "shares_within_0.3_eV_of_the_conduction_band_bottom_percent": {"C 2p": 47, "O 2p": 19, "H 1s": 14, "N 2p": 11, "the rest": 10}, "shares_of_the_highest_filled_state_percent": {"O 2p": 49, "N 2p": 27, "C 2p": 19, "H 1s": 2, "the rest": 3}, "shares_of_the_lowest_empty_state_percent": {"C 2p": 45, "H 1s": 17, "O 2p": 15, "N 2p": 10, "the rest": 12}}, "ground_state": {"method": "r²SCAN+rVV10", "program": "our DFT code", "energy_above_hull_meV_per_atom": 100, "magnetic_order": "none"}, "notes_on_the_results": {"notes": ["The remaining notes are on the crystal's structure and ground state.", "The crystal's relaxation moved far from the starting structure.", "Its volume ends 8% smaller than in the measured structure from which it began. The calculation leaves out thermal and zero-point expansion."]}, "run_times": {"this_property": ["Our DFT code, r²SCAN+rVV10 single point with density of states (58 atoms, 48 k-points, 448-point k-mesh for the density of states): 1.9 min on 16 vCPUs (AMD EPYC)."]}}